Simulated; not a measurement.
{"formula": "Sr2Ti6O11N2", "space_group": "Cm", "property": "Seebeck coefficient against doping and temperature", "of": {"carriers": "holes"}, "method": {"name": "Boltzmann equation at a constant relaxation time, on HSE06's bands with spin–orbit coupling, as our own script fitted them to its levels and r²SCAN's", "program": "The DFT code and BoltzTraP2 26.3.1", "known_error": "In our only tests with gaps over 1 eV in r²SCAN, on three oxides and TiCoSb, whose gaps reach 2.2 eV, it fell short of all 14 measured coefficients, typically by a third."}, "notes": ["BoltzTraP2 interpolated the bands from 137 k-points that symmetry leaves distinct, and misses further points near the edges by about 1 meV.", "Each mass is that of one parabolic band with as many holes and the same conductivity or Seebeck coefficient.", "While one sign of carrier conducts, the coefficient depends on how the relaxation time changes with energy, and not on its length. The second set of values has scattering in proportion to the density of states, which in doped crystals missed measurements by more, nearly always falling short, and sometimes had the wrong sign.", "Doping only moves the Fermi level in the static crystal's bands, which is crude at 10²¹ per cm³. Phonon drag and polarons are left out, and whether the crystal can be so doped or so heated isn't calculated.", "The remaining notes are on the crystal's structure and ground state.", "The gap in r²SCAN is typically 20 to 30% too narrow, by our tests."], "caution": "Some of these results are doubtful; see the notes after them.", "values": {"net_doping_per_cm3": [1e+18, 1e+19, 1e+20, 1e+21], "seebeck_coefficient_microvolt_per_K": {"300 K": [706, 508, 309, 104], "600 K": [748, 549, 351, 149], "900 K": [786, 588, 390, 194]}, "seebeck_coefficient_with_scattering_by_density_of_states_microvolt_per_K": {"300 K": [709, 511, 315, 117], "600 K": [749, 551, 352, 147], "900 K": [792, 593, 395, 200]}, "seebeck_coefficient_by_axis_microvolt_per_K": {"best conducting": {"300 K": [713, 514, 315, 105], "600 K": [747, 549, 350, 146], "900 K": [784, 586, 387, 190]}, "second": {"300 K": [643, 444, 244, 47], "600 K": [728, 530, 333, 155], "900 K": [790, 592, 395, 209]}, "third": {"300 K": [691, 493, 299, 160], "600 K": [826, 628, 431, 243], "900 K": [853, 655, 456, 256]}}, "conductivity_over_relaxation_time_1e18_per_ohm_m_s": {"300 K": [0.004, 0.04, 0.4, 3.5], "600 K": [0.003, 0.03, 0.29, 2.6], "900 K": [0.0022, 0.022, 0.22, 2.0]}, "conductivity_over_relaxation_time_by_axis_1e18_per_ohm_m_s": {"best conducting": {"300 K": [0.011, 0.11, 1.1, 9.9], "600 K": [0.0082, 0.082, 0.81, 7.1], "900 K": [0.0061, 0.061, 0.61, 5.4]}, "second": {"300 K": [0.001, 0.01, 0.093, 0.47], "600 K": [0.00051, 0.0051, 0.05, 0.38], "900 K": [0.00038, 0.0038, 0.037, 0.33]}, "third": {"300 K": [0.00018, 0.0018, 0.017, 0.13], "600 K": [0.00019, 0.0019, 0.019, 0.2], "900 K": [0.0002, 0.002, 0.02, 0.21]}}, "fermi_level_below_the_valence_band_top_eV": {"300 K": [-0.16, -0.1, -0.04, 0.04], "600 K": [-0.37, -0.25, -0.13, 0.01], "900 K": [-0.59, -0.41, -0.23, -0.04]}, "conductivity_mass_in_electron_masses": {"300 K": [7.0, 7.0, 7.1, 8.1], "600 K": [9.5, 9.5, 9.6, 11], "900 K": [13, 13, 13, 14]}, "seebeck_mass_in_electron_masses": {"300 K": [5.2, 5.2, 5.1, 3.7], "600 K": [3.6, 3.6, 3.5, 3.0], "900 K": [3.2, 3.2, 3.2, 3.0]}, "highest_power_factor_over_relaxation_time_1e10_W_per_m_K2_s": {"300 K": 5.4, "600 K": 6.2, "900 K": 7.5}, "doping_at_that_power_factor_per_cm3": {"300 K": 4e+20, "600 K": 6e+20, "900 K": 1e+21}, "seebeck_coefficient_at_that_power_factor_microvolt_per_K": {"300 K": 191, "600 K": 193, "900 K": 194}, "gap_of_these_bands_eV": 3.62}, "structure": {"cell": {"a": 15.09, "b": 3.804, "c": 9.232, "beta": 97.84}, "sites": [["Sr", "2a", 0, 0, 0], ["Sr", "2a", 0.0973, 0, 0.5472], ["Ti", "2a", 0.306, 0, 0.9872], ["Ti", "2a", 0.3886, 0, 0.3228], ["Ti", "2a", 0.4341, 0, 0.6767], ["Ti", "2a", 0.6653, 0, 0.8557], ["Ti", "2a", 0.7186, 0, 0.2009], ["Ti", "2a", 0.7861, 0, 0.5291], ["O", "2a", 0.254, 0, 0.1914], ["O", "2a", 0.3078, 0, 0.5144], ["O", "2a", 0.3906, 0, 0.8605], ["O", "2a", 0.4324, 0, 0.154], ["O", "2a", 0.4827, 0, 0.468], ["O", "2a", 0.6211, 0, 0.0627], ["O", "2a", 0.6782, 0, 0.3776], ["O", "2a", 0.7126, 0, 0.6633], ["O", "2a", 0.7978, 0, 0.0189], ["O", "2a", 0.8502, 0, 0.3335], ["O", "2a", 0.9074, 0, 0.645], ["N", "2a", 0.1949, 0, 0.8733], ["N", "2a", 0.5496, 0, 0.7603]], "relaxed_in": "r²SCAN", "starting_structure": "a calculated one from the Materials Project"}, "ground_state": {"method": "r²SCAN", "program": "dft", "energy_above_hull_meV_per_atom": 41, "magnetic_order": "none"}, "notes_on_the_results": {"notes": ["The holes are so heavy that they may hop rather than move in bands, which the calculation assumes.", "The bands are r²SCAN's, corrected by a fit to HSE06's own levels at 51 k-points. Near the edges the fit misses a point that is left out of it by about 8 meV, on average.", "The bands have a gap of 3.62 eV, against a gap of 2.62 eV in r²SCAN with spin–orbit coupling.", "Within 0.3 eV of their top, the valence bands have maxima at Γ (one valley), at a point near k = (0, 0.33, 0) (2 valleys, 0.14 eV lower) and at a point near k = (0.91, 0.3, 0.02) (2 valleys, 0.21 eV lower). Here k is in the reciprocal axes of the conventional cell. Near the conduction band's bottom the fit misses one of HSE06's own levels by 30 meV. Valleys with a barrier of under 15 meV between them count as one.", "The values without an axis are for grains of all orientations side by side. In so low a symmetry the axes are the conductivity's principal ones, which are found anew at each doping and temperature. It can conduct under 5% as well along the second and along the third as it does at best, so the coefficient there is of little use.", "The highest power factor is sought among the dopings of 10¹⁷ to 10²¹ per cm³ that give the coefficient the carriers' own sign, and leave the Fermi level within 0.5 eV of the gap. At 900 K it is still rising at one of those limits."]}, "run_times": {"this_property": ["r²SCAN+SOC single point with band energies, 5 runs (21 atoms, 40 k-points): from 38 s (bands at 9 k-points) to 1.7 min (bands at 58 k-points) on 16 vCPUs (Intel Xeon), summing to 6.1 min.", "Gaussian-process model of a hybrid's correction to the bands, 4 runs: 3 to 5 s each on 4 vCPUs (AMD EPYC), summing to 15 s.", "HSE06+SOC single point with band energies, 6 runs (21 atoms, 25 k-points, light settings): from 2.4 min (bands at 6 k-points) to 4.2 min (bands at 9 k-points) on 32 vCPUs (Intel Xeon), summing to 20 min.", "BoltzTraP2, band interpolation and Boltzmann transport (21 atoms, 30 bands, 137 irreducible k-points): 9 s on 4 vCPUs (AMD EPYC).", "BoltzTraP2, band interpolation and search for valleys (21 atoms, 30 bands, 137 irreducible k-points): 4 s on 4 vCPUs (AMD EPYC).", "Together these used 12 vCPU-hours."]}}